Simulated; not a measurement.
{"formula": "Ba8PtAu2", "space_group": "C2/m", "property": "plasma frequency and Fermi velocity", "method": {"name": "r²SCAN", "program": "The DFT code and BoltzTraP2 26.3.1", "known_error": "In our tests on 28 metals, its plasma frequencies missed the measured ones by 13% in the median and were mostly too high, most of all in the magnets Fe and FeSn, at 1.7 and 2.6 times the measured."}, "notes": ["BoltzTraP2 interpolated the bands from 2234 irreducible k-points. The sums over the Fermi surface are at 300 K, without spin–orbit coupling. The plasma frequency is Drude's, unscreened. All electrons are taken to have one mean free path λ, which isn't calculated. Correlations that make electrons heavier are left out."], "structure": {"cell": {"a": 13.994, "b": 10.21, "c": 7.926, "beta": 108.41}, "sites": [["Ba", "4i", 0.1355, 0, 0.7549], ["Ba", "4i", 0.4249, 0, 0.2409], ["Ba", "8j", 0.1435, 0.2045, 0.2501], ["Pt", "2a", 0, 0, 0], ["Au", "4i", 0.3111, 0, 0.5445]], "relaxed_in": "r²SCAN", "starting_structure": "a calculated one from the Alexandria database"}, "values": {"plasma_frequency_eV": 1.6, "rms_fermi_velocity_1e5_m_per_s": 2.18, "resistivity_times_mean_free_path_1e-16_ohm_m2": 46.1, "lowest_plasma_frequency_eV": 1.52, "highest_plasma_frequency_eV": 1.76, "resistivity_times_mean_free_path_along_best_axis_1e-16_ohm_m2": 39.4, "resistivity_times_mean_free_path_along_worst_axis_1e-16_ohm_m2": 51.6}, "ground_state": {"method": "r²SCAN", "program": "dft", "energy_above_hull_meV_per_atom": 25, "magnetic_order": "none"}, "notes_on_the_results": {"notes": ["The plasma frequency is 1.76 eV at 16° from c and 1.52 across that direction, with a root mean square of 1.60. On their own k-mesh, these sums have 1.01 states per eV and atom at the Fermi level.", "The resistivity times λ is 39.4 × 10⁻¹⁶ Ω m² at 7° from c, 49.2 along b and 51.6 at 7° from the normal to the bc plane, with a harmonic mean of 46.1."]}, "run_times": {"this_property": ["r²SCAN single point with band energies, 10 runs (11 atoms, 105 k-points): from 17 s (bands at 46 k-points) to 89 s (bands at 1,117 k-points) on 16 vCPUs (AMD EPYC), summing to 8.7 min.", "BoltzTraP2, band interpolation and Boltzmann transport, 5 runs (11 atoms, 7 bands): from 3 s (295 irreducible k-points) to 22 s (2,234 irreducible k-points) on 4 vCPUs (AMD EPYC), summing to 38 s.", "Together these used 2.3 vCPU-hours."]}}